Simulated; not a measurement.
{"formula": "Cs3Bi2I6Cl3", "space_group": "P-3m1", "property": "relaxed structure and ground state", "method": {"name": "LAK", "program": "VASP 6.6.1", "in_general": "The crystal is relaxed with density functional theory in VASP, a plane-wave PAW code, using LAK, a meta-GGA functional, with spin. DFT starts from a learned potential's guess (PET-MAD or PET-OMat) where that lies near the starting structure, and from the starting structure too where the guess goes far. A few collinear magnetic orders are tried wherever a moment survives, and the relaxation keeps the starting symmetry unless such an order lowers it. All this is at 0 K, for perfectly ordered crystals, without zero-point energy, spin–orbit coupling, a Hubbard U or long-range dispersion forces. VASP gives the energies, forces and stresses, and our own optimiser moves the atoms and the cell, with the stress corrected for the finite cutoff.", "caveats": ["Spin–orbit coupling, which is left out, may narrow this gap. In our tests on 266 insulators with bismuth, pooled over methods from PBE and r²SCAN to hybrids and G₀W₀, it took 0.45 eV off the gap in the median, and up to 1.7."]}, "structure": {"cell": {"a": 8.394, "c": 10.174}, "sites": [["Cs", "1a", 0, 0, 0], ["Cs", "2d", "1/3", "2/3", 0.2952], ["Bi", "2d", "1/3", "2/3", 0.8311], ["I", "6i", 0.163, 0.837, 0.6712], ["Cl", "3e", 0.5, 0, 0]], "relaxed_in": "LAK", "starting_structure": "a calculated one, made by putting other elements into a structure from the Materials Project or the Crystallography Open Database and relaxing it with the learned potential PET-OMat", "before_relaxation": {"space_group": "P-3m1", "cell": {"a": 8.418, "c": 10.367}, "sites": [["Cs", "1a", 0, 0, 0], ["Cs", "2d", "1/3", "2/3", 0.3162], ["Bi", "2d", "1/3", "2/3", 0.8423], ["I", "6i", 0.1659, 0.8341, 0.679], ["Cl", "3e", 0.5, 0, 0]]}}, "values": {"volume_Å3_per_atom": 44.35, "density_g_per_cm3": 4.5, "formation_energy_eV_per_atom": -1.297, "band_gap_eV": 2.45, "least_direct_gap_eV": 2.47, "magnetic_order": "none"}, "notes_on_the_results": {"notes": ["Relaxed Cs₃Bi₂I₆Cl₃: space group P-3m1, 14 atoms in the primitive cell, 44.35 Å³ per atom, 4.50 g/cm³", "Neighbours: Cs1 has 6 I at 4.10 Å and 6 Cl at 4.20 Å [CsI₆Cl₆ cuboctahedron]. Cs2 has 3 Cl at 3.86 Å and 9 I (6 at 4.21 and 3 at 4.56 Å) [CsCl₃I₉ cuboctahedron]. Bi has 3 I at 2.96 Å and 3 Cl at 2.97 Å. I has 1 Bi at 2.96 Å and 4 Cs (1 at 4.10, 2 at 4.21 and 1 at 4.56 Å). Cl has 2 Bi at 2.97 Å (180° apart) and 4 Cs (2 at 3.86 and 2 at 4.20 Å).", "Formation energy: −1.297 eV per atom, from bcc Cs (space group Im-3m), rhombohedral Bi (space group R-3m), solid I₂ (space group Cmce) and Cl₂ molecules.", "Magnetism: no moments survive from a start with parallel spins.", "Band gap (LAK): 2.45 eV, indirect, from a point near k = (0.11, 0.09, 0) to Γ. At their nearest, the two edges' k-points lie 0.15 Å⁻¹ apart. The least direct gap is 2.47 eV, at Γ. Spin–orbit coupling, which is left out, may narrow this gap. In our tests on 266 insulators with bismuth, pooled over methods from PBE and r²SCAN to hybrids and G₀W₀, it took 0.45 eV off the gap in the median, and up to 1.7. Here k is in the reciprocal axes of the conventional cell."]}, "run_times": {"this_calculation": ["The learned potential PET-MAD, first guess at the structure, which DFT may not use (14 atoms): 13 s on 4 vCPUs (Intel Xeon).", "VASP, LAK single point (14 atoms, 18 k-points, spin-polarised, light settings): 6.3 min on 4 vCPUs (Intel Xeon).", "The learned potential PET-OMat, finite-difference Hessian to precondition DFT's relaxation, 2 runs (14 atoms): 9 to 10 s each on 4 vCPUs.", "VASP, LAK relaxation, 2 runs (14 atoms): 4.1 min (36 k-points, 3 steps) and 5.4 min (18 k-points, 5 steps) on 16 vCPUs (Intel Xeon).", "VASP, LAK single point with band energies (14 atoms, 18 k-points, bands at 79 k-points): 9.5 min on 16 vCPUs (Intel Xeon).", "Together these used 5.5 vCPU-hours."]}}